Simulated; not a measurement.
{"formula": "La2Ag3ZnAl4", "space_group": "P-4m2", "property": "electric field gradients and quadrupole couplings", "method": {"name": "r²SCAN", "program": "dft", "known_error": "In our tests on 74 crystals, 83 quadrupole couplings of various elements lay typically 10% from the measured ones, and within 25% four times in five, though small ones can be far off."}, "notes": ["The gradients are for atoms at rest. Vzz is the tensor's principal value of largest size. A coupling is the size of eQVzz/h, for the isotope's tabulated quadrupole moment Q (Stone, IAEA, INDC(NDS)-0833, 2021). A site's number counts its element's sites in the structure's order."], "caution": "Some of these results are doubtful; see the notes after them.", "structure": {"cell": {"a": 4.421, "c": 10.776}, "sites": [["La", "2g", 0, 0.5, 0.2458], ["Ag", "1a", 0, 0, 0], ["Ag", "2g", 0, 0.5, 0.6316], ["Zn", "1b", 0.5, 0.5, 0], ["Al", "1c", 0.5, 0.5, 0.5], ["Al", "1d", 0, 0, 0.5], ["Al", "2g", 0, 0.5, 0.8701]], "relaxed_in": "r²SCAN", "starting_structure": "a calculated one from the Alexandria database"}, "values": {"sites": {"La": {"Vzz_1e21_V_per_m2": 6.22, "asymmetry": 0.27, "isotope": "139La", "quadrupole_coupling_size_MHz": 31.0, "highest_NQR_line_MHz": 6.6}, "Ag1": {"Vzz_1e21_V_per_m2": -4.68, "asymmetry": 0.0}, "Ag2": {"Vzz_1e21_V_per_m2": 1.6, "asymmetry": 0.11}, "Zn": {"Vzz_1e21_V_per_m2": -3.46, "asymmetry": 0.0, "isotope": "67Zn", "quadrupole_coupling_size_MHz": 10.2, "highest_NQR_line_MHz": 3.07}, "Al1": {"Vzz_1e21_V_per_m2": -1.19, "asymmetry": 0.0, "Vzz_axis": "along c", "isotope": "27Al", "quadrupole_coupling_size_MHz": 4.21, "highest_NQR_line_MHz": 1.26}, "Al2": {"Vzz_1e21_V_per_m2": -1.04, "asymmetry": 0.0, "Vzz_axis": "along c", "isotope": "27Al", "quadrupole_coupling_size_MHz": 3.68, "highest_NQR_line_MHz": 1.1}, "Al3": {"Vzz_1e21_V_per_m2": 0.51, "asymmetry": 0.3, "Vzz_axis": "along c (towards a neighbouring Ag)", "isotope": "27Al", "quadrupole_coupling_size_MHz": 1.8, "highest_NQR_line_MHz": 0.53}}}, "ground_state": {"method": "r²SCAN", "program": "dft", "energy_above_hull_meV_per_atom": 26, "magnetic_order": "none"}, "notes_on_the_results": {"notes": ["By Löwdin's projections, Al1's p orbital along the axis of Vzz holds 0.91 electrons, and the two across it 0.77 each on average; Al2's p orbital along the axis of Vzz holds 0.90 electrons, and the two across it 0.78 each on average; Al3's p orbital along the axis of Vzz holds 0.88 electrons, and the two across it 0.93 each on average. These counts move charge from anions to cations, so they compare only between sites with like neighbours, and to about 0.03 electron. In our tests an imbalance of under 0.2 electron followed the gradient poorly.", "At La, Ag1, Ag2 and Zn, a coarser mesh of k-points may change the gradient by up to a quarter, or by 0.04 × 10²¹ V/m² where it is small."]}, "run_times": {"this_property": ["r²SCAN single point with electric field gradients (10 atoms, 1,960 k-points): 30 s on 16 vCPUs (AMD EPYC).", "r²SCAN single point with electric field gradients (10 atoms, 864 k-points): 59 s on 4 vCPUs (AMD EPYC).", "r²SCAN single point (10 atoms, 432 k-points): 48 s on 4 vCPUs (AMD EPYC).", "Together these used 15 vCPU-minutes."]}}